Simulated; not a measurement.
{"formula": "K3ScCr2Se6", "space_group": "C2/m", "property": "electric field gradients and quadrupole couplings", "method": {"name": "r²SCAN", "program": "dft", "known_error": "In our tests on 74 crystals, none a known magnet or with a U, 83 quadrupole couplings lay typically 10% from the measured ones, but small ones can be far off, and in four salts with nearly degenerate d orbitals Fe's Mössbauer splittings were mostly 1.6 to 3 times too large."}, "notes": ["The gradients are for atoms at rest. Vzz is the tensor's principal value of largest size. A coupling is the size of eQVzz/h, for the isotope's tabulated quadrupole moment Q (Stone, IAEA, INDC(NDS)-0833, 2021). A site's number counts its element's sites in the structure's order.", "The gradients are those of the magnetic state, whose order, uneven filling of the orbitals or slight distortion can give a site a gradient or an asymmetry that the structure's symmetry forbids. Where it makes a site's atoms differ, the largest is given. An NQR line leaves out the hyperfine field of that order, which would split it.", "The remaining notes are on the crystal's structure and ground state.", "r²SCAN can choose the wrong magnetic order, or give one to a crystal that really has none."], "caution": "The crystal's structure or ground state is in some doubt; see the notes after the results.", "structure": {"cell": {"a": 6.719, "b": 11.641, "c": 7.814, "beta": 106.72}, "sites": [["K", "2a", 0, 0, 0], ["K", "4g", 0, 0.3372, 0], ["Sc", "2d", 0, 0.5, 0.5], ["Cr", "4h", 0, 0.1669, 0.5], ["Se", "4i", 0.2153, 0, 0.6859], ["Se", "8j", 0.236, 0.3265, 0.6871]], "relaxed_in": "r²SCAN", "starting_structure": "a calculated one from the Alexandria database"}, "values": {"sites": {"K1": {"Vzz_1e21_V_per_m2": -2.71, "asymmetry": 0.01, "isotope": "39K", "quadrupole_coupling_size_MHz": 3.95, "highest_NQR_line_MHz": 1.98}, "K2": {"Vzz_1e21_V_per_m2": -2.59, "asymmetry": 0.06, "isotope": "39K", "quadrupole_coupling_size_MHz": 3.77, "highest_NQR_line_MHz": 1.89}, "Sc": {"Vzz_1e21_V_per_m2": 0.99, "asymmetry": 0.09, "Vzz_axis": "at 61° to its shortest bond (to Se)", "isotope": "45Sc", "quadrupole_coupling_size_MHz": 5.27, "highest_NQR_line_MHz": 1.13}, "Cr": {"Vzz_1e21_V_per_m2": 0.122, "asymmetry": 0.23, "isotope": "53Cr", "quadrupole_coupling_size_MHz": 0.443, "highest_NQR_line_MHz": 0.224}, "Se1": {"Vzz_1e21_V_per_m2": -10.1, "asymmetry": 0.42}, "Se2": {"Vzz_1e21_V_per_m2": -10.1, "asymmetry": 0.4}}}, "ground_state": {"method": "r²SCAN", "program": "dft", "energy_above_hull_meV_per_atom": 19, "magnetic_order": "ferromagnetic", "kind_of_order_is_decided_in_this_method": false}, "notes_on_the_results": {"notes": ["The remaining notes are on the crystal's structure and ground state.", "The magnetic order is undecided, since the lowest states are too close to rank with confidence.", "The gap depends on the order: in r²SCAN and on the same k-points, another state, with opposed spins and no net moment, has a gap that is 0.07 eV wider.", "Without a U, the gap in r²SCAN of a compound with moments on an open d shell can be several times too narrow."]}, "run_times": {"this_property": ["r²SCAN single point with electric field gradients (12 atoms, 160 k-points, spin-polarised): 45 s on 16 vCPUs (Intel Xeon)."]}}